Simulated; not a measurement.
{"formula": "HgZnTe2", "space_group": "Pmn2_1", "property": "orbital make-up of the electronic states", "method": {"name": "r²SCAN+rVV10, with Löwdin's projections of the states", "program": "our DFT code", "known_error": "In our tests on 61 crystals, our DFT code and VASP agreed within 0.05 eV on a centre and 1 point on a share nine times in ten, but another choice of orbitals often changes a share by 10 to 60% of itself, and typically moves a centre by 0.1 eV, or by 0.3 for an early metal's d and 0.7 for a metal's p."}, "notes": ["Our DFT code projects the states on free atoms' orbitals, made orthogonal by Löwdin's method, and our own script averages over energy, so counts and shares are approximate.", "A shell's centre is the mean energy of the middle 80% of its filled states, over all its element's atoms, and its marks are the means around their 10% and 90% points. Its count includes its share of the bonds, so a formally empty shell has one too.", "In our tests against measurement (in arXiv:1505.05245 and arXiv:2007.11150), r²SCAN put the d states of Zn and Cd 1.6 to 3.2 eV too high.", "Energies are from the valence-band top, and states are counted down to −17 eV. A shell may have gaps between its marks, so its centre is a mean and needn't be a level. Weight in a distant band can pull a mark far out, and the centre too.", "The shares of the highest filled and the lowest empty state are means over any states that are degenerate with them. Those within 0.3 eV can differ, since a flatter band nearby can outweigh that state.", "These states are calculated without spin–orbit coupling, which would split Hg 5d and Te 5p, and could mix or swap the make-up of the band edges.", "The remaining notes are on the crystal's structure and ground state.", "The ground state's two gaps alone don't show whether spin–orbit coupling has inverted the bands.", "With spin–orbit coupling a gap in r²SCAN+rVV10 is usually too narrow, unless the bands are inverted, so it needn't be nearer the real one than the gap without."], "caution": "Some of these results are doubtful; see the notes after them.", "structure": {"cell": {"a": 4.439, "b": 8.916, "c": 6.302}, "sites": [["Hg", "2a", 0, 0.1388, 0], ["Zn", "2a", 0, 0.6185, -0.0003], ["Te", "2a", 0, 0.3907, 0.2679], ["Te", "2a", 0, 0.8652, 0.2264]], "relaxed_in": "r²SCAN+rVV10", "starting_structure": "a calculated one from the Alexandria database"}, "values": {"filled_shells": {"Hg 5d": {"electrons_per_atom": 10.0, "centre_eV": -7.04, "lower_mark_eV": -7.3, "upper_mark_eV": -6.2}, "Zn 3d": {"electrons_per_atom": 10.0, "centre_eV": -7.19, "lower_mark_eV": -7.3, "upper_mark_eV": -6.9}, "Te 5s": {"electrons_per_atom": 1.9, "centre_eV": -11.38, "lower_mark_eV": -11.9, "upper_mark_eV": -7.5}, "Te 5p": {"electrons_per_atom": 4.9, "centre_eV": -2.59, "lower_mark_eV": -5.9, "upper_mark_eV": -0.9}}, "shares_within_0.3_eV_of_the_valence_band_top_percent": {"Te 5p": 89, "Hg 5d": 6, "Zn 3d": 1, "the rest": 3}, "shares_within_0.3_eV_of_the_conduction_band_bottom_percent": {"Te 5s": 24, "Te 5p": 16, "the rest": 59}, "shares_of_the_highest_filled_state_percent": {"Te 5p": 90, "Hg 5d": 6, "Zn 3d": 1, "the rest": 2}, "shares_of_the_lowest_empty_state_percent": {"Te 5s": 29, "Te 5p": 5, "the rest": 66}}, "ground_state": {"method": "r²SCAN+rVV10", "program": "our DFT code", "energy_above_hull_meV_per_atom": 8, "magnetic_order": "none"}, "notes_on_the_results": {"notes": ["At the conduction-band bottom the band is so light that few k-points lie near it, so the shares within 0.3 eV of it may be off by 10 points.", "The rest of the states lies in shells that aren't named, such as most elements' outer s, or in no orbital, as between the atoms. At the conduction-band bottom it is so large that the named shells are a poor description. Most metals' empty p shells aren't projected on, so their neighbours' counts and shares take in part of that weight.", "The remaining notes are on the crystal's structure and ground state.", "Another structure of this formula, one built by analogy in space group I-42d, lies 6 meV per atom below the crystal.", "In r²SCAN+rVV10, a gap as narrow as this crystal's is often half the real one, or less."]}, "run_times": {"this_property": ["Our DFT code, r²SCAN+rVV10 single point with density of states (8 atoms, 140 k-points, 819-point k-mesh for the density of states): 35 s on 16 vCPUs (Intel Xeon)."]}}